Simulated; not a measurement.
{"material": "amorphous SiO₂/largely crystalline HfO₂ with an oxide layer of 50% Al and 50% Ge", "family": "dipole layers between amorphous silica and largely crystalline hafnia", "design": {"dopant": "Ge", "codopant": "Al", "share": 50}, "added_cations_1e14_per_cm2": {"Al": 3.63, "Ge": 3.63}, "method": "Learned potentials made this structure. NEP89 quenched the two films, and PET-MAD relaxed them, and then, with every mass set to 25 u, melted the middle of the stack at 5000 K, held it at 3200 K for 4.5 ps, cooled it to 1400 K in 9 ps and then to 100 K, and relaxed it. r²SCAN at 500 eV (PAW, Γ point, dipole correction) then relaxed it for up to 12 steps, towards 0.12 eV/Å. Atoms tagged 0 stayed where the potentials put them, and those tagged 2 moved as one body. The undoped stacks' and crystalline oxides' values were calculated beforehand in the DFT code, with the same PAW files. A threshold shift is the vacuum step of a blank, which is the same stack with a layer of HfO₂, less this stack's.", "check_against_measurements": "This method missed its check: for six elements, differences between mean shifts were 0.32 V off, where 0.25 was allowed and predicting no change gives 0.44. That supports a large change's direction, and not its size. The other quantities are unchecked. Measured with Al alone, in other stacks: +40 mV for each 10¹⁴/cm² (Suarez-Segovia et al., IEEE Electron Device Letters), and +0.12 V for 0.56 nm of its oxide (Zheng et al., IEEE Transactions on Electron Devices, 2022). No measured shift was compared for Ge.", "limits": "There is no silicon channel, gate metal or fixed charge, and the layer was put at the interface by hand. The potentials have no explicit long-range electrostatics. PET-MAD's energies favour large dipoles more than r²SCAN's do, so it probably exaggerates differences between layers. The slab's free faces can set its gap. The melt's height is fixed by an assumed volume for each oxide, which the added thickness mostly repeats.", "note": "This is one small glass. Its step scatters from glass to glass by 0.6 to 1.2 V, depending on the layer, so only the mean of many is a prediction. A state's shares are as the DFT code divides it among the atoms, and another division would give other shares.", "zero_of_the_shifts": "The blank only adds HfO₂ to HfO₂, which should shift nothing, yet its vacuum step lies 0.26 ± 0.05 V from that of the stack with no layer, for an unknown cause. So the zero of these shifts is unsure by about that much, and those from the blank were mostly more negative than the measured ones.", "threshold_shift_of_all_cells_V": {"mean": 0.237, "standard_error": 0.084, "cells": 124, "mean_from_the_stack_with_no_layer": 0.502}, "r2SCAN": {"vacuum_step_hafnia_less_silica_eV": -1.138, "slab_gap_eV": 3.435, "highest_filled_state_shares": {"Si": 0.0, "O": 0.95, "Hf": 0.01, "Al": 0.04, "Ge": 0.01}, "lowest_empty_state_shares": {"Si": 0.0, "O": 0.51, "Hf": 0.42, "Al": 0.01, "Ge": 0.06}, "threshold_shift_V": -0.022, "largest_force_left_eV_per_angstrom": 0.105, "dopants": {"Al": {"effective_coordination_number": 4.06, "oxygen_bond_angstrom": 1.796, "share_of_its_oxygens_on_Si": 0.27, "share_of_its_oxygens_on_Hf": 0.47}, "Ge": {"effective_coordination_number": 3.96, "oxygen_bond_angstrom": 1.768, "share_of_its_oxygens_on_Si": 0.0, "share_of_its_oxygens_on_Hf": 0.64}}, "Si_O_Si_bridges": 44, "oxygens_on_one_Si": 8, "O_O_bonds": 0}, "structure_from_the_learned_potentials": {"cell_angstrom": [10.5, 10.5, 29.0], "elements": "Si Si O O Si O Si O Si Si O O O O O O Si O O Si O O Si O O O O O Si O O O O Si O O Si Si O O Si O Si Si O O Si Si O O O O O O Si O O O O O O O Si O O Si O Si Si O O Si O O O O O O Hf O Hf O O O Hf O O O O O O O Hf O O Hf O O O Hf O Hf Hf Hf Hf O Hf O Hf Hf O Hf O O O O O Hf O O Hf Hf O O Hf Hf O O O O O O O O O Hf Hf O O O Hf O Hf Hf O O O Al Ge O O O O O O Al O Al Ge Ge Ge O Al O O O", "tags": "0101000011100001110111100100111111100110000111000101011000111001111011102221111221112111112212221111212212212112212121122121211112111222112111121111111111111111111111", "positions_angstrom": [[4.026, 0.804, 6.058], [8.526, 0.284, 18.773], [7.85, 9.579, 5.212], [7.406, 7.262, 9.937], [6.425, 9.243, 5.97], [7.815, 1.216, 8.426], [9.622, 6.257, 5.887], [5.628, 2.714, 8.705], [4.346, 8.057, 10.463], [2.798, 2.653, 10.495], [0.931, 5.696, 11.563], [0.784, 2.546, 5.367], [5.471, 4.987, 5.418], [0.204, 5.222, 5.187], [9.85, 6.064, 7.506], [4.927, 7.47, 9.046], [6.77, 1.877, 9.481], [1.317, 10.127, 9.443], [6.724, 6.075, 7.479], [6.285, 6.546, 8.981], [10.331, 4.39, 9.611], [3.666, 3.956, 10.116], [0.362, 4.23, 11.144], [9.876, 7.841, 5.54], [8.093, 5.905, 5.378], [4.021, 9.638, 10.286], [2.8, 4.302, 5.306], [1.184, 4.244, 7.38], [7.131, 7.575, 11.566], [6.076, 0.706, 10.344], [1.545, 6.279, 9.042], [2.315, 2.013, 9.103], [10.122, 3.865, 17.171], [4.803, 4.088, 8.98], [5.846, 5.128, 9.628], [3.598, 0.368, 7.592], [8.024, 10.09, 8.336], [1.469, 6.873, 10.557], [7.991, 8.879, 12.158], [4.524, 2.376, 5.902], [1.084, 0.961, 5.67], [5.212, 10.276, 5.586], [9.383, 9.387, 5.782], [8.99, 10.086, 12.648], [9.641, 3.6, 12.018], [3.711, 1.589, 11.258], [1.238, 4.073, 5.768], [2.177, 0.593, 8.38], [4.113, 4.438, 7.559], [7.392, 3.307, 13.206], [6.049, 7.687, 5.571], [2.959, 7.354, 10.936], [2.629, 0.649, 5.19], [8.889, 9.711, 9.693], [8.306, 2.703, 11.967], [6.734, 9.429, 7.572], [9.28, 9.691, 7.387], [1.032, 0.646, 7.258], [7.638, 2.779, 10.522], [1.529, 3.132, 11.351], [0.326, 8.012, 10.528], [10.432, 10.447, 5.089], [4.257, 4.004, 6.002], [8.334, 1.178, 12.636], [5.517, 7.862, 11.572], [10.471, 9.561, 10.203], [10.282, 10.267, 11.664], [0.467, 5.274, 8.4], [4.71, 0.321, 11.164], [7.408, 6.215, 12.359], [8.304, 5.502, 14.941], [6.55, 6.152, 5.885], [5.508, 9.851, 23.099], [7.974, 8.432, 21.756], [2.959, 9.974, 23.212], [1.437, 9.988, 19.507], [8.033, 0.475, 17.223], [0.33, 1.312, 21.192], [6.099, 4.59, 19.201], [10.482, 10.002, 23.255], [9.81, 1.428, 22.902], [4.385, 6.179, 19.103], [2.519, 5.178, 16.899], [0.316, 9.164, 16.745], [9.577, 4.765, 22.77], [2.798, 8.409, 17.655], [9.518, 7.016, 19.287], [9.059, 1.709, 19.274], [7.205, 10.146, 19.533], [0.126, 4.945, 21.042], [3.07, 6.632, 23.14], [7.998, 4.58, 21.586], [4.739, 1.451, 18.755], [0.574, 3.091, 23.049], [8.443, 6.457, 23.23], [6.73, 10.036, 21.529], [2.77, 1.471, 17.839], [9.455, 9.496, 19.044], [5.531, 4.897, 21.182], [6.517, 9.633, 16.342], [5.538, 1.375, 21.294], [4.287, 8.318, 19.141], [4.213, 8.314, 22.651], [1.903, 3.087, 21.523], [0.212, 0.263, 15.611], [2.726, 8.341, 21.236], [1.615, 10.037, 21.606], [5.697, 5.023, 14.59], [4.265, 1.128, 22.903], [0.594, 8.295, 18.46], [1.598, 6.39, 19.414], [9.635, 8.107, 22.807], [0.383, 6.517, 23.111], [5.474, 8.271, 20.951], [2.804, 4.879, 21.296], [10.47, 1.264, 17.327], [5.791, 1.818, 23.911], [10.198, 5.193, 18.902], [0.304, 8.274, 21.264], [8.661, 3.037, 23.611], [6.939, 6.406, 21.713], [2.975, 4.864, 18.776], [8.049, 0.947, 22.181], [4.292, 10.216, 19.601], [4.333, 5.015, 22.805], [7.192, 6.565, 16.081], [9.524, 10.008, 14.165], [6.56, 2.643, 18.634], [2.174, 7.488, 15.128], [3.489, 3.092, 22.974], [1.412, 3.388, 19.435], [7.006, 6.438, 19.691], [2.192, 10.43, 15.467], [5.562, 6.844, 23.087], [2.743, 1.223, 21.382], [1.697, 6.541, 21.542], [1.063, 1.377, 18.898], [7.005, 2.902, 15.906], [6.021, 4.37, 23.591], [8.323, 4.438, 18.716], [8.344, 2.722, 17.559], [6.557, 8.017, 15.079], [7.798, 8.1, 18.997], [6.85, 2.885, 22.672], [5.867, 8.354, 17.977], [4.509, 9.375, 15.351], [0.246, 6.524, 17.225], [7.654, 1.946, 14.494], [2.92, 8.892, 15.934], [6.059, 5.149, 17.182], [4.147, 1.732, 14.633], [9.356, 2.264, 15.132], [4.288, 3.462, 19.364], [0.693, 4.978, 14.802], [5.035, 10.33, 12.616], [4.94, 0.286, 14.246], [5.329, 0.521, 17.18], [7.221, 5.078, 13.63], [5.517, 3.914, 15.93], [1.411, 6.131, 15.958], [0.181, 3.47, 15.531], [8.152, 8.036, 17.092], [3.107, 1.872, 16.007], [6.701, 0.459, 14.729], [4.172, 3.209, 16.724], [1.432, 2.269, 15.391]]}, "structure_after_r2SCAN": {"cell_angstrom": [10.5, 10.5, 29.0], "elements": "Si Si O O Si O Si O Si Si O O O O O O Si O O Si O O Si O O O O O Si O O O O Si O O Si Si O O Si O Si Si O O Si Si O O O O O O Si O O O O O O O Si O O Si O Si Si O O Si O O O O O O Hf O Hf O O O Hf O O O O O O O Hf O O Hf O O O Hf O Hf Hf Hf Hf O Hf O Hf Hf O Hf O O O O O Hf O O Hf Hf O O Hf Hf O O O O O O O O O Hf Hf O O O Hf O Hf Hf O O O Al Ge O O O O O O Al O Al Ge Ge Ge O Al O O O", "tags": "0101000011100001110111100100111111100110000111000101011000111001111011102221111221112111112212221111212212212112212121122121211112111222112111121111111111111111111111", "positions_angstrom": [[4.026, 0.804, 6.058], [8.414, 0.437, 18.816], [7.85, 9.579, 5.212], [7.391, 7.27, 9.945], [6.425, 9.243, 5.97], [7.815, 1.216, 8.426], [9.622, 6.257, 5.887], [5.628, 2.714, 8.705], [4.332, 8.064, 10.455], [2.788, 2.659, 10.481], [0.922, 5.69, 11.562], [0.784, 2.546, 5.367], [5.471, 4.987, 5.418], [0.204, 5.222, 5.187], [9.85, 6.064, 7.506], [4.918, 7.469, 9.046], [6.765, 1.874, 9.482], [1.296, 10.148, 9.454], [6.724, 6.075, 7.479], [6.28, 6.547, 8.983], [10.328, 4.388, 9.605], [3.655, 3.963, 10.107], [0.348, 4.23, 11.14], [9.876, 7.841, 5.54], [8.093, 5.905, 5.378], [3.999, 9.645, 10.28], [2.8, 4.302, 5.306], [1.184, 4.244, 7.38], [7.115, 7.618, 11.568], [6.067, 0.692, 10.329], [1.526, 6.294, 9.05], [2.317, 2.021, 9.086], [10.012, 3.99, 17.214], [4.8, 4.085, 8.98], [5.84, 5.13, 9.627], [3.598, 0.368, 7.592], [8.024, 10.09, 8.336], [1.46, 6.879, 10.57], [7.963, 8.924, 12.17], [4.524, 2.376, 5.902], [1.084, 0.961, 5.67], [5.212, 10.276, 5.586], [9.383, 9.387, 5.782], [8.952, 10.145, 12.659], [9.617, 3.625, 12.017], [3.707, 1.598, 11.24], [1.238, 4.073, 5.768], [2.177, 0.593, 8.38], [4.113, 4.438, 7.559], [7.357, 3.378, 13.213], [6.049, 7.687, 5.571], [2.956, 7.351, 10.937], [2.629, 0.649, 5.19], [8.88, 9.696, 9.691], [8.268, 2.748, 11.98], [6.734, 9.429, 7.572], [9.28, 9.691, 7.387], [1.032, 0.646, 7.258], [7.598, 2.798, 10.534], [1.509, 3.122, 11.335], [0.334, 8.035, 10.575], [10.432, 10.447, 5.089], [4.257, 4.004, 6.002], [8.292, 1.23, 12.638], [5.504, 7.903, 11.562], [10.459, 9.575, 10.226], [10.247, 10.304, 11.676], [0.467, 5.274, 8.4], [4.699, 0.326, 11.154], [7.38, 6.268, 12.38], [8.205, 5.571, 14.979], [6.55, 6.152, 5.885], [5.355, 10.057, 23.156], [7.82, 8.638, 21.814], [2.805, 10.18, 23.269], [1.308, 10.178, 19.561], [7.913, 0.608, 17.269], [0.184, 1.524, 21.257], [5.98, 4.785, 19.244], [10.328, 10.208, 23.312], [9.656, 1.634, 22.959], [4.281, 6.39, 19.146], [2.432, 5.304, 16.973], [0.199, 9.297, 16.771], [9.424, 4.971, 22.826], [2.7, 8.592, 17.701], [9.407, 7.173, 19.306], [8.937, 1.872, 19.304], [7.106, 10.318, 19.605], [-0.017, 5.147, 21.096], [2.916, 6.838, 23.197], [7.845, 4.786, 21.642], [4.619, 1.646, 18.714], [0.42, 3.297, 23.106], [8.289, 6.663, 23.287], [6.576, 10.242, 21.586], [2.642, 1.629, 17.851], [9.34, 9.648, 19.071], [5.381, 5.098, 21.226], [6.412, 9.75, 16.372], [5.384, 1.582, 21.35], [4.175, 8.534, 19.192], [4.06, 8.52, 22.708], [1.75, 3.293, 21.58], [0.119, 0.388, 15.647], [2.572, 8.547, 21.293], [1.461, 10.244, 21.663], [5.604, 5.083, 14.567], [4.112, 1.334, 22.96], [0.48, 8.464, 18.5], [1.468, 6.604, 19.472], [9.482, 8.313, 22.864], [0.229, 6.723, 23.168], [5.318, 8.461, 21.016], [2.65, 5.085, 21.353], [10.364, 1.385, 17.37], [5.637, 2.024, 23.968], [10.08, 5.351, 18.936], [0.142, 8.466, 21.325], [8.507, 3.243, 23.668], [6.786, 6.612, 21.77], [2.854, 5.088, 18.871], [7.895, 1.153, 22.238], [4.2, 10.438, 19.641], [4.179, 5.221, 22.862], [7.117, 6.662, 16.118], [9.464, 10.093, 14.184], [6.443, 2.822, 18.665], [2.116, 7.59, 15.187], [3.336, 3.298, 23.031], [1.275, 3.588, 19.482], [6.885, 6.618, 19.746], [2.107, 10.561, 15.545], [5.408, 7.05, 23.144], [2.59, 1.429, 21.439], [1.543, 6.748, 21.599], [0.96, 1.563, 18.923], [6.905, 3.021, 15.927], [5.868, 4.576, 23.648], [8.194, 4.628, 18.725], [8.211, 2.879, 17.602], [6.446, 8.095, 15.126], [7.69, 8.261, 19.048], [6.697, 3.091, 22.728], [5.76, 8.556, 18.045], [4.426, 9.487, 15.362], [0.15, 6.668, 17.258], [7.568, 2.055, 14.53], [2.839, 9.014, 15.967], [5.911, 5.273, 17.191], [4.025, 1.796, 14.592], [9.26, 2.374, 15.164], [4.175, 3.668, 19.357], [0.607, 5.095, 14.862], [5.014, 10.364, 12.618], [4.866, 0.378, 14.228], [5.224, 0.652, 17.189], [7.142, 5.149, 13.651], [5.405, 4.026, 15.94], [1.324, 6.248, 16.014], [0.077, 3.582, 15.58], [8.029, 8.147, 17.144], [3.002, 1.944, 15.983], [6.615, 0.574, 14.743], [4.087, 3.252, 16.703], [1.322, 2.381, 15.409]]}, "run_times": ["melt and quench of 2 cells with the learned potential PET-MAD, 64 runs (166 atoms): 2,075 to 5,449 s each on 4 vCPUs (AMD EPYC, Intel Xeon).", "r²SCAN relaxation, 128 runs (166 atoms): 101 to 726 s each on 16 vCPUs (AMD EPYC, Intel Xeon).", "HSE06 single point, 4 runs (166 atoms): 355 to 490 s each on 16 vCPUs (AMD EPYC)."]}